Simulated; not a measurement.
{"fragment": "Mo(NH)(CO)", "formula": "MoCHNO", "face": "β-Mo₂N(001)", "about": "Part of a network of reactions for the thermal atomic layer deposition of Mo2N on itself. The slab was cut from the crystal at rev-vdW-DF2's lattice (a = 4.244, c = 7.987 Å), and is 10.3 Å thick, with its lowest 67% of atoms held and Mo and N outermost. In rev-vdW-DF2 it had the lowest surface energy of 12 endings with the film's own formula, of 8 low-index faces that aren't polar, each in its smallest cell. In rev-vdW-DF2's tests of this slab with Cl, CO and an adatom, a finer k-mesh than the energies' moved an energy of adsorption by up to 0.03 eV (1.3%), a wider cell (where the site was the same) by 0.01 eV (0.4%), and more held layers by 0.01 eV (0.6%), where the percentages are of those energies' mean size. In rev-vdW-DF2 3.5% of the bulk crystal's phonon modes are imaginary, down to 125i cm⁻¹, so it may distort, though this slab didn't. By that functional's static energies this ending would take up more N wherever the film is stable, so a lone fragment here binds to a face that would probably be partly covered. Vibrations are taken on a rigid slab, so by the reduced mass the stretch of a bond to one of its N, other than H's, can be a quarter or more too low. The film is taken to be this form of the crystal, though it may grow in another, or be amorphous.", "method": "Plane-wave PAW DFT. rev-vdW-DF2 made the structures and vibrations, from starts that learned potentials proposed, and r²SCAN+rVV10, optB88-vdW and RPBE are single points on those structures. optB88-vdW is close kin to rev-vdW-DF2, so their agreement shows little, and RPBE has no dispersion, so it binds large fragments too weakly. A star marks what is adsorbed. Each fragment is alone in its cell on a clean face, where a film that grows is crowded and rough. Energies are electronic, with no zero-point energy unless they say so. The slab is Mo72N36, with its lowest 72 atoms held, in a cell of 1.08 nm² by 25 Å, with a dipole correction. Its k-mesh is 2×2 shifted for structures and 3×3 shifted for energies, which are extrapolated from a Gaussian smearing of 0.2 eV. Each energy had a search for lower electronic states. rev-vdW-DF2's also tested for a magnet, and the other methods have spin only where it found one. Free molecules and solids were relaxed in rev-vdW-DF2 too, in cells and meshes of their own, and each method has one cutoff for them and the slab. Atoms count as bonded within 1.22 times the sum of their covalent radii plus 0.1 Å, and hollows of different stacking aren't told apart. Wavenumbers are with the slab held still, so by the reduced mass the stretch of a bond to one of its atoms is too low, by up to about half where that atom is much the lighter.", "search": "The learned potential PET-MAD relaxed 112 starts, which were made by docking it at random sites. It then tried 64 changes to the lowest. Another learned potential relaxed 144 more starts. DFT relaxed 5 of the proposed structures.", "known_errors": ["Against 9 binding energies of H, O and small molecules on Ru, Rh and Ir, derived from measurements, the mean absolute error was 0.33 eV (29% of the mean size) in rev-vdW-DF2, 0.49 (43%) in r²SCAN+rVV10, 0.33 (29%) in optB88-vdW and 0.29 (25%) in RPBE. In rev-vdW-DF2, all of them were too strong. RPBE's error is mostly that of NH₃ and two alkanes, which it binds too weakly or not at all. In rev-vdW-DF2, 7 differences between them of over 0.2 eV (0.61 on average) were 25% off, and 100% had the right sign. So rev-vdW-DF2 missed our pass mark (0.2 eV and 25%, with differences under 50% off and 85% right in sign). Trends between faces are barely tested. No measured case had a halogen, a precursor or a large ligand, or was on Mo or a compound.", "In all 26 whole reactions that were checked against tabulated enthalpies (of metal halides, carbonyls and RuO₄), all four methods put the way from the gaseous precursor to the film too far uphill, by a mean 1.6 to 1.9 eV a molecule (47% to 57% of the mean size). Their spread doesn't show this error, and how it's shared among the steps is unknown.", "A random 75 early fragments were searched again, about three times as hard and from another seed. In rev-vdW-DF2 that found a state over 0.1 eV lower (3% of a mean formation energy) in 6 of them, by at most 0.8 eV. The larger ones among them had had about 50 to 65 starts on PET-MAD, where later ones have 112."], "first_starts_that_became_something_else_on_PET-MAD": {"Mo(CO)* + NH*": 3}, "formation_energy_eV": {"reaction": "Mo(solid) + CH4(g) + H2O(g) + NH3(g) → Mo(NH)(CO)* + 4 H2(g)", "rev-vdW-DF2": 1.39, "r²SCAN+rVV10": 1.49, "optB88-vdW": 1.18, "RPBE": 2.57, "range": "1.39 eV, 84% of their mean size (0.31 eV without RPBE)", "signs": "agree"}, "in_rev-vdW-DF2": {"bonded": "Mo to 4 Mo and 1 N; C to 1 Mo; O to 1 Mo; N to 2 Mo", "bonds_to_the_slab_Å": {"Mo1–N(s)": [2.01], "Mo1–Mo(s)": [2.5, 2.64, 2.98, 3.17], "C2–Mo(s)": [2.31], "O3–Mo(s)": [2.21], "N4–Mo(s)": [2.19, 2.19]}, "own_bonds_Å": {"Mo1–C2": 2.02, "C2–O3": 1.25, "Mo1–N4": 2.11, "N4–H5": 1.02}, "bader_charge_e": -1.04, "bader_charges_e": {"Mo1": 0.87, "C2": 0.21, "O3": -1.17, "N4": -1.3, "H5": 0.34}, "work_function_eV": {"clean": 4.15, "with_it": 3.98}, "d_band_centre_of_the_bonded_atoms_when_clean_eV": -0.31, "largest_move_of_a_slab_atom_Å": 0.45, "wavenumbers_cm-1": "105 124 143 240 269 286 356 411 436 462 565 724 767 1420 3378", "poses_and_their_eV_above_it_on_the_structures_mesh": [["Mo to 4 Mo and 1 N; C to 1 Mo; O to 1 Mo; N to 2 Mo", 0.0], ["Mo to 4 Mo and 1 N; C to 4 Mo; N to 2 Mo", 0.06], ["Mo to 3 Mo and 1 N; C to 2 Mo; O to 2 Mo; N to 1 Mo", 0.1], ["Mo to 3 Mo and 1 N; C to 4 Mo; N to 1 Mo", 0.37]], "structure_Å": "Mo1 0.00 0.00 1.48; C2 1.98 -0.39 1.53; O3 3.18 -0.62 1.79; N4 -2.10 0.21 1.40; H5 -2.83 0.27 2.12; Mo(s) -2.08 1.59 -0.29; Mo(s) 1.02 -1.38 -0.33; N(s) -0.54 0.20 -0.45; Mo(s) 1.08 1.73 -0.20; Mo(s) -2.10 -1.30 -0.18; Mo(s) 3.88 -1.21 -0.22"}, "run_times": ["a search for a fragment's poses with the learned potential PET-MAD (113 atoms): 1,863 s on 16 vCPUs (Intel Xeon).", "relaxations with a learned potential, and not DFT (113 atoms): 27 s on one shared H100.", "rev-vdW-DF2 relaxation of a slab, 6 runs (108 to 113 atoms): 56 to 443 s each on 16 vCPUs (AMD EPYC, Intel Xeon).", "rev-vdW-DF2 single point on a slab, with a search for lower electronic states, 4 runs (108 to 113 atoms): 35 to 1,868 s each on 16 vCPUs (AMD EPYC, Intel Xeon).", "r²SCAN+rVV10 single point on a slab, with a search for lower electronic states, 2 runs (108 to 113 atoms): 192 to 332 s each on 16 vCPUs (AMD EPYC, Intel Xeon).", "optB88-vdW single point on a slab, with a search for lower electronic states, 2 runs (108 to 113 atoms): 162 to 247 s each on 16 vCPUs (Intel Xeon).", "RPBE single point on a slab, with a search for lower electronic states, 2 runs (108 to 113 atoms): 111 to 180 s each on 16 vCPUs (Intel Xeon).", "rev-vdW-DF2 force constants of an adsorbate by finite differences in the DFT code (113 atoms): 723 s on 16 vCPUs (AMD EPYC)."]}